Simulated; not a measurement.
{"formula": "ZrTaNb2Co2", "space_group": "Fmm2", "property": "relaxed structure and formation energy", "method": {"name": "r²SCAN", "program": "dft", "known_error": "On alloys and other crystals with few anions or none in our tests, it missed measured formation enthalpies by 0.05 eV per atom and volumes by 1.5% on average. Its competing phases and elements may have used any of our builds. Put on one zero, their energies agreed within 0.13 meV per atom in nine of ten, but about one magnetic run in fifty ended in another state."}, "notes": ["A learned potential took the relaxation's first steps, and DFT finished it. No distortion of lower symmetry was looked for, except any that an order of spins or orbitals brings, so the crystal may be unstable against one.", "The values with spin–orbit coupling rest on a further run, with no atom moved. All the others leave it out.", "The hull is built from a list of measured and predicted phases of these elements, in the same method. Most of those were relaxed by a learned potential and then loosely by DFT, which in a few left the potential's cell as it was.", "In our tests the cohesive energies of 22 transition metals missed by 0.4 eV per atom on average, and a compound carries its elements' errors in proportion.", "The states at the Fermi level are averaged over about 0.1 eV.", "Our list of phases has no other structure of this formula, so none was compared.", "r²SCAN puts the magnetic metals Cr, Fe and Co too low in energy beside many of their compounds, so one that has been made can seem unstable, most of all where that element is among its competing phases. In our tests, the formation energies of CoSb, Co₂P, Zr₂Co, HfCo₂, FeGe, FeSi and Cr₃Si lay about 0.1 to 0.2 eV per atom above measured ones, but those of Pt's alloys with Cr or Fe (CrPt₃, FePt, FePt₃ and Fe₃Pt) lay about as far below."], "structure": {"cell": {"a": 5.105, "b": 8.624, "c": 8.699}, "sites": [["Zr", "4a", 0, 0, 0], ["Ta", "4a", 0, 0, 0.3268], ["Nb", "8c", 0, 0.1608, 0.6598], ["Co", "8b", 0.25, 0.25, 0.4065]], "relaxed_in": "r²SCAN", "before_relaxation": {"source": "a calculated one, made by putting other elements into a structure from the Materials Project or the Crystallography Open Database and relaxing it with the learned potential PET-OMat", "space_group": "Fmm2", "cell": {"a": 5.075, "b": 8.664, "c": 8.848}, "sites": [["Zr", "4a", 0, 0, 0], ["Ta", "4a", 0, 0, 0.3253], ["Nb", "8c", 0, 0.1611, 0.6605], ["Co", "8b", 0.25, 0.25, 0.4076]]}}, "values": {"formation_energy_eV_per_atom": -0.094, "energy_above_hull_meV_per_atom": 81, "cohesive_energy_eV_per_atom": 6.09, "band_gap_eV": 0.0, "states_at_fermi_level_per_eV_per_atom": 0.94, "unenhanced_sommerfeld_coefficient_mJ_per_K2_per_mol_of_atoms": 2.21, "density_g_per_cm3": 9.99, "volume_Å3_per_atom": 15.96, "magnetic_order": "none", "formation_energy_with_spin_orbit_eV_per_atom": -0.099, "band_gap_with_spin_orbit_eV": 0.0, "states_at_fermi_level_with_spin_orbit_per_eV_per_atom": 0.94, "dimensions_of_bonding": 3, "is_polar": true, "nearest_neighbours_Å": {"Co–Co": 2.55, "Ta–Co": 2.6, "Nb–Co": 2.61, "Zr–Co": 2.63}, "neighbours": {"Zr": "4 Co at 2.63 Å, 3 Ta (1 at 2.84 and 2 at 2.96 Å) and 8 Nb (4 at 3.22, 2 at 3.24 and 2 at 3.27 Å)", "Ta": "4 Co at 2.60 Å, 3 Zr (1 at 2.84 and 2 at 2.96 Å) and 8 Nb (2 at 3.21, 4 at 3.25 and 2 at 3.27 Å)", "Nb": "4 Co (2 at 2.61 and 2 at 2.66 Å), 3 Nb (1 at 2.77 and 2 at 2.98 Å), 4 Ta (1 at 3.21, 2 at 3.25 and 1 at 3.27 Å) and 4 Zr (2 at 3.22, 1 at 3.24 and 1 at 3.27 Å)", "Co": "2 Co at 2.55 Å, 2 Ta at 2.60 Å, 4 Nb (2 at 2.61 and 2 at 2.66 Å) and 2 Zr at 2.63 Å"}, "lowest_mixture_of_other_formulas": [{"formula": "TaCo", "space_group": "Pm-3m", "share_of_atoms": 0.333, "formation_energy_eV_per_atom": -0.207, "structure_is_from": "the Materials Project"}, {"formula": "ZrCo", "space_group": "Pm-3m", "share_of_atoms": 0.333, "formation_energy_eV_per_atom": -0.318, "structure_is_from": "the Materials Project"}, {"formula": "Nb", "share_of_atoms": 0.333}], "energy_above_that_mixture_meV_per_atom": 81}, "notes_on_the_results": {"notes": ["The formation energy is relative to ω-Zr (lower in r²SCAN than its usual form), bcc Ta, bcc Nb and ferromagnetic fcc Co (lower in r²SCAN than its usual form).", "No lower state came from starting with parallel or opposed spins."]}, "run_times": {"relaxation_and_ground_state": ["r²SCAN single point, 12 runs: from 12 s (6 atoms, 96 k-points, spin-polarised) to 51 s (12 atoms, 180 k-points, spin-polarised, light settings) on 4 vCPUs (AMD EPYC), summing to 5.5 min.", "r²SCAN relaxation (6 atoms, 360 k-points, 7 steps): 25 s on 4 vCPUs (AMD EPYC).", "r²SCAN single point with band energies (6 atoms, 8×8×8 k-mesh, bands at 367 k-points): 14 s on 16 vCPUs (AMD EPYC).", "r²SCAN single point with density of states (6 atoms, 6×6×6 k-mesh, 12×12×12 k-mesh for the density of states): 23 s on 4 vCPUs (AMD EPYC).", "r²SCAN+SOC single point with density of states (6 atoms, 6×6×6 k-mesh, 12×12×12 k-mesh for the density of states): 25 s on 16 vCPUs (AMD EPYC).", "Together these used 35 vCPU-minutes."]}}